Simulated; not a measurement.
{"formula": "LaInAl", "space_group": "Immm", "property": "plasma frequency and Fermi velocity", "method": {"name": "r²SCAN", "program": "The DFT code and BoltzTraP2 26.3.1", "known_error": "In our tests on 28 metals, its plasma frequencies missed the measured ones by 13% in the median and were mostly too high, most of all in the magnets Fe and FeSn, at 1.7 and 2.6 times the measured."}, "notes": ["BoltzTraP2 interpolated the bands from 200 irreducible k-points. The sums over the Fermi surface are at 300 K, without spin–orbit coupling. The plasma frequency is Drude's, unscreened. All electrons are taken to have one mean free path λ, which isn't calculated. Correlations that make electrons heavier are left out."], "caution": "The crystal's structure or ground state is in some doubt; see the notes after the results.", "structure": {"cell": {"a": 4.598, "b": 9.021, "c": 7.986}, "sites": [["La", "4g", 0, 0.2514, 0], ["In", "4i", 0, 0, 0.3255], ["Al", "4j", 0.5, 0, 0.1591]], "relaxed_in": "r²SCAN", "starting_structure": "a calculated one from the Alexandria database"}, "values": {"plasma_frequency_eV": 3.47, "rms_fermi_velocity_1e5_m_per_s": 5.09, "resistivity_times_mean_free_path_1e-16_ohm_m2": 22.0, "lowest_plasma_frequency_eV": 2.69, "highest_plasma_frequency_eV": 3.9, "resistivity_times_mean_free_path_along_best_axis_1e-16_ohm_m2": 18.8, "resistivity_times_mean_free_path_along_worst_axis_1e-16_ohm_m2": 31.6}, "ground_state": {"method": "r²SCAN", "program": "dft", "energy_above_hull_meV_per_atom": 19, "magnetic_order": "none"}, "notes_on_the_results": {"notes": ["The plasma frequency is 3.90 eV along c, 3.71 along a and 2.69 along b, with a root mean square of 3.47. On their own k-mesh, these sums have 0.49 states per eV and atom at the Fermi level.", "The resistivity times λ is 18.8 × 10⁻¹⁶ Ω m² along c, 19.5 along a and 31.6 along b, with a harmonic mean of 22.0.", "The remaining notes are on the crystal's structure and ground state.", "The crystal's relaxation moved far from the starting structure."]}, "run_times": {"this_property": ["r²SCAN single point with band energies (6 atoms, 288 k-points, bands at 89 k-points): 15 s on 4 vCPUs (AMD EPYC).", "r²SCAN single point with band energies, 2 runs (6 atoms, 288 k-points): 8 s (bands at 200 k-points) and 10 s (bands at 320 k-points) on 16 vCPUs (AMD EPYC).", "BoltzTraP2, band interpolation and Boltzmann transport, 2 runs (6 atoms, 4 bands): 4 s (200 irreducible k-points) and 5 s (89 irreducible k-points) on 4 vCPUs (AMD EPYC).", "Together these used 6.4 vCPU-minutes."]}}